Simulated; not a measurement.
{"formula": "YNiC2", "space_group": "Amm2", "property": "relaxed structure and ground state", "method": {"name": "optB86b-vdW", "program": "VASP 6.6.1", "in_general": "The crystal is relaxed with density functional theory in VASP, a plane-wave PAW code, using optB86b-vdW, a nonlocal van der Waals functional, with spin. DFT starts from a learned potential's guess (PET-MAD or PET-OMat) where that lies near the starting structure, and from the starting structure too where the guess goes far. A few collinear magnetic orders are tried wherever a moment survives, and the relaxation keeps the starting symmetry unless such an order lowers it. All this is at 0 K, for perfectly ordered crystals, without zero-point energy, spin–orbit coupling or a Hubbard U. VASP gives the energies, forces and stresses, and our own optimiser moves the atoms and the cell, with the stress corrected for the finite cutoff."}, "values": {"volume_Å3_per_atom": 12.04, "density_g_per_cm3": 5.92, "formation_energy_eV_per_atom": -0.426, "band_gap_eV": 0.0, "magnetic_order": "none"}, "structure": {"cell": {"a": 3.572, "b": 4.5, "c": 5.991}, "sites": [["Y", "2a", 0, 0, 0], ["Ni", "2b", 0.5, 0, 0.3881], ["C", "4e", 0.5, 0.1526, 0.6989]], "relaxed_in": "optB86b-vdW", "starting_structure": "a calculated one from the Materials Project", "before_relaxation": {"space_group": "Amm2", "cell": {"a": 3.611, "b": 4.486, "c": 5.982}, "sites": [["Y", "2a", 0, 0, 0], ["Ni", "2b", 0.5, 0, 0.3897], ["C", "4e", 0.5, 0.1526, 0.6999]]}}, "notes_on_the_results": {"notes": ["Relaxed YNiC₂: space group Amm2, 4 atoms in the primitive cell, 12.04 Å³ per atom, 5.92 g/cm³", "Neighbours: Y has 8 C (4 at 2.63 and 4 at 2.66 Å) and 6 Ni (2 at 2.93 and 4 at 2.95 Å). Ni has 4 C (2 at 1.93 and 2 at 1.98 Å) and 6 Y (2 at 2.93 and 4 at 2.95 Å). C has 1 C at 1.37 Å, 2 Ni at 1.93 and 1.98 Å and 4 Y (2 at 2.63 and 2 at 2.66 Å). The shortest Y–Y distance is 3.57 Å and Ni–Ni 3.57 Å.", "Formation energy: −0.426 eV per atom, from hcp Y (space group P6_3/mmc), ferromagnetic fcc Ni (space group Fm-3m) and graphite (space group P6_3/mmc).", "Magnetism: no moments. No lower state came from starting with parallel spins.", "Band gap (optB86b-vdW): none, so it is a metal. The density of states at the Fermi level, averaged over about 0.1 eV, is 0.31 per eV per atom."]}, "run_times": {"this_calculation": ["VASP, optB86b-vdW single point, 4 runs (4 atoms, light settings): from 18 s (105 k-points, spin-polarised) to 63 s (504 k-points, spin-polarised) on 16 vCPUs, summing to 2.7 min.", "The learned potential PET-OMat, finite-difference Hessian to precondition DFT's relaxation, 2 runs (4 atoms): 7 to 8 s each on 4 vCPUs (AMD EPYC).", "VASP, optB86b-vdW relaxation, 2 runs (4 atoms): 2.6 min (448 k-points, 7 steps) and 3.7 min (2,352 k-points, 3 steps) on 16 vCPUs.", "VASP, optB86b-vdW single point with band energies (4 atoms, 972 k-points, bands at 386 k-points): 79 s on 16 vCPUs (Intel Xeon).", "Together these used 2.8 vCPU-hours."]}}